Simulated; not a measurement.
{"formula": "AgNi2AuO4", "space_group": "P-6m2", "property": "relaxed structure and formation energy", "method": {"name": "r²SCAN+U (U = 2.4 eV on Ni)", "program": "dft", "known_error": "On oxides and halides with a U in our tests, it missed measured formation enthalpies by 0.03 eV per atom and volumes by 1% on average. Its competing phases and elements may have used any of our builds. Put on one zero, their energies agreed within 0.13 meV per atom in nine of ten, but about one magnetic run in fifty ended in another state."}, "notes": ["A learned potential took the relaxation's first steps, and DFT finished it. No distortion of lower symmetry was looked for, except any that an order of spins or orbitals brings, so the crystal may be unstable against one.", "The values with spin–orbit coupling rest on a further run, with no atom moved and the spins started along c. All the others leave it out.", "The hull is built from a list of measured and predicted phases of these elements, in the same method. Most of those were relaxed by a learned potential and then loosely by DFT, which in a few left the potential's cell as it was.", "The energies of the metals with a U, and of O₂, F₂ and Cl₂, each have a shift that is fitted to measured formation enthalpies.", "The states at the Fermi level are averaged over about 0.1 eV.", "A label such as O1 counts that element's sites, in the structure's order.", "The formation energy is relative to fcc Ag, Ni's fitted energy, fcc Au and O₂'s fitted energy.", "Our list of phases has no other structure of this formula, so none was compared.", "r²SCAN+U can choose the wrong magnetic order, or give one to a crystal that really has none."], "caution": "Some of these results are doubtful; see the notes after them.", "structure": {"cell": {"a": 2.965, "c": 12.115}, "sites": [["Ag", "1a", 0, 0, 0], ["Ni", "2h", "1/3", "2/3", 0.2509], ["Au", "1f", "2/3", "1/3", 0.5], ["O", "2g", 0, 0, 0.1694], ["O", "2i", "2/3", "1/3", 0.3343]], "relaxed_in": "r²SCAN+U (U = 2.4 eV on Ni)", "before_relaxation": {"source": "a calculated one from the Open Quantum Materials Database", "space_group": "P-6m2", "cell": {"a": 2.967, "c": 12.17}, "sites": [["Ag", "1a", 0, 0, 0], ["Ni", "2h", "1/3", "2/3", 0.2505], ["Au", "1f", "2/3", "1/3", 0.5], ["O", "2g", 0, 0, 0.1682], ["O", "2i", "2/3", "1/3", 0.3349]]}}, "values": {"formation_energy_eV_per_atom": -0.76, "energy_above_hull_meV_per_atom": 6, "band_gap_eV": 0.0, "states_at_fermi_level_per_eV_per_atom": 0.44, "unenhanced_sommerfeld_coefficient_mJ_per_K2_per_mol_of_atoms": 1.03, "density_g_per_cm3": 8.75, "volume_Å3_per_atom": 11.53, "magnetic_order": "ferromagnetic", "kind_of_order_is_decided_in_this_method": true, "net_moment_μB_per_formula_unit": 2.09, "formation_energy_with_spin_orbit_eV_per_atom": -0.764, "band_gap_with_spin_orbit_eV": 0.0, "states_at_fermi_level_with_spin_orbit_per_eV_per_atom": 0.47, "dimensions_of_bonding": 3, "is_polar": false, "nearest_neighbours_Å": {"Ni–O": 1.98, "Au–O": 2.01, "Ag–O": 2.05}, "neighbours": {"Ag": "2 O at 2.05 Å (180° apart) and 6 Ag at 2.96 Å", "Ni": "6 O (3 at 1.98 and 3 at 1.99 Å) [NiO₆ octahedron, angles 83 to 97°]", "Au": "2 O at 2.01 Å (180° apart) and 6 Au at 2.96 Å", "O1": "3 Ni at 1.98 Å and 1 Ag at 2.05 Å", "O2": "3 Ni at 1.99 Å and 1 Au at 2.01 Å"}, "shortest_distances_of_other_pairs_Å": {"Ni–Ni": 2.96, "Ni–Au": 3.47, "Ag–Ni": 3.49}, "lowest_mixture_of_other_formulas": [{"formula": "NiO", "space_group": "Fm-3m", "share_of_atoms": 0.5, "formation_energy_eV_per_atom": -1.234, "structure_is_from": "the Materials Project"}, {"formula": "AgAuO2", "space_group": "P2_1/c", "share_of_atoms": 0.5, "formation_energy_eV_per_atom": -0.298, "structure_is_from": "the Materials Project"}], "energy_above_that_mixture_meV_per_atom": 6}, "notes_on_the_results": {"notes": ["Through its 6 O, Ni shares edges with 6 Ni. That count leaves out Ag and Au.", "Occupations of the d shells' natural orbitals, out of 1 for each spin, with U = 2.4 eV on Ni: Ni, majority 0.99 × 3, 0.89 × 2 and minority 1.00 × 2, 0.99, 0.22 × 2.", "The electrons with a U may settle in several states, and this is the lowest that a search found in this cell.", "The crystal comes out as a metal with its U, which suits insulators: a U favours moments, and an order of charges or orbitals that would open a gap can be missed."]}, "run_times": {"relaxation_and_ground_state": ["The learned potential PET-OMat, first guess at the structure, which DFT may not use (8 atoms): 13 s on 4 vCPUs (AMD EPYC).", "r²SCAN+U single point, 18 runs: from 8 s (8 atoms, 300 k-points, light settings) to 56 s (8 atoms, 1,156 k-points, spin-polarised) on 4 vCPUs, summing to 7.1 min.", "r²SCAN+U single point, 3 runs (spin-polarised): from 32 s (16 atoms, 200 k-points, light settings) to 85 s (32 atoms, 108 k-points, light settings) on 16 vCPUs, summing to 2.8 min.", "r²SCAN+U search for the lowest filling of the orbitals, 2 runs (8 atoms, 50 k-points, spin-polarised, light settings): 19 to 26 s each on 4 vCPUs.", "r²SCAN+U relaxation, 2 runs (spin-polarised): 16 s (8 atoms, 441 k-points, 6 steps) and 24 s (16 atoms, 338 k-points, 5 steps) on 16 vCPUs (Intel Xeon).", "r²SCAN+U single point with band energies (8 atoms, 1,156 k-points, bands at 216 k-points, spin-polarised): 13 s on 16 vCPUs (AMD EPYC).", "r²SCAN+U single point with band energies (8 atoms, 1,156 k-points, bands at 15 k-points, spin-polarised): 59 s on 4 vCPUs (Intel Xeon).", "r²SCAN+U single point with density of states (8 atoms, 300 k-points, 2,400-point k-mesh for the density of states, spin-polarised): 17 s on 16 vCPUs (Intel Xeon).", "r²SCAN+U+SOC single point with density of states (8 atoms, 300 k-points, 2,400-point k-mesh for the density of states): 17 s on 16 vCPUs (AMD EPYC).", "Together these used 1.7 vCPU-hours."]}}